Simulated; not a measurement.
{"formula": "InI", "space_group": "Cmcm", "property": "the gap and the moments in a hybrid functional", "method": {"name": "a hybrid functional, starting from the crystal as relaxed in r²SCAN+rVV10", "program": "dft", "settings": {"hybrid": "PBE0"}, "run_in": "PBE0", "as_run": ["The DFT code calculated the crystal as relaxed in r²SCAN+rVV10, with no atom moved, in PBE0, which has 25% exact exchange at every range, with the rest of exchange and correlation from PBE."], "in_general": "Bands and any moments are made self-consistent in the hybrid from the ground state's magnetic order, with atoms held and without spin–orbit coupling. The less a crystal screens, the more exact exchange it needs. In our tests against 125 nonmagnetic solids' measured gaps, HSE06 was mostly nearer where PBE0 gave under 5 eV, which averaged 0.5 too wide. PBE0 was nearer above. Beyond 6.5 eV both fell short. The DFT code gives the levels and the moments, and our own scripts find the band edges among them.", "caveats": ["Spin–orbit coupling, which is left out, may narrow this gap. In our tests on 207 iodides, pooled over methods from PBE and r²SCAN to hybrids and G₀W₀, it took 0.2 eV off the gap in the median, and up to 0.5."]}, "notes": ["The DFT code calculated the crystal as relaxed in r²SCAN+rVV10, with no atom moved, in PBE0, which has 25% exact exchange at every range, with the rest of exchange and correlation from PBE."], "values": {"band_gap_by_PBE0_in_eV": 1.98}, "structure": {"cell": {"a": 4.831, "b": 12.653, "c": 4.711}, "sites": [["In", "4c", 0, 0.0995, 0.25], ["I", "4c", 0, 0.353, 0.25]], "relaxed_in": "r²SCAN+rVV10", "starting_structure": "a measured one from the Crystallography Open Database"}, "notes_on_the_results": {"notes": ["Band gap (PBE0): 1.98 eV, indirect, from a point near k = (0.56, 0, 0) to a point near k = (0, 1, 0.32). The least direct gap is 2.18 eV, at a point near k = (0, 1, 0.32). Spin–orbit coupling, which is left out, may narrow this gap. In our tests on 207 iodides, pooled over methods from PBE and r²SCAN to hybrids and G₀W₀, it took 0.2 eV off the gap in the median, and up to 0.5. r²SCAN+rVV10's own gap is 1.23 eV, and its least direct gap is 1.40 eV. Here k is in the reciprocal axes of the conventional cell."]}, "run_times": {"this_calculation": ["PBE0 single point with band energies (4 atoms, 162 k-points, bands at 9 k-points): 54 s on 16 vCPUs (AMD EPYC)."]}}